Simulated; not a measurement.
{"formula": "C8H12ClNO2", "space_group": "Cc", "property": "orbital make-up of the electronic states", "method": {"name": "r²SCAN+rVV10, with Löwdin's projections of the states", "program": "our DFT code", "known_error": "In our tests on 61 crystals, our DFT code and VASP agreed within 0.05 eV on a centre and 1 point on a share nine times in ten, but another choice of orbitals often changes a share by 10 to 60% of itself, and typically moves a centre by 0.1 eV, or by 0.3 for an early metal's d and 0.7 for a metal's p."}, "notes": ["Our DFT code projects the states on free atoms' orbitals, made orthogonal by Löwdin's method, and our own script averages over energy, so counts and shares are approximate.", "A shell's centre is the mean energy of the middle 80% of its filled states, over all its element's atoms, and its marks are the means around their 10% and 90% points. Its count includes its share of the bonds, so a formally empty shell has one too.", "What a shell has below the lowest energy that is counted, as in the 2s bands of N, O and F, is left out, so its count can be short.", "Energies are from the valence-band top, and states are counted down to −12 eV. A shell may have gaps between its marks, so its centre is a mean and needn't be a level. Weight in a distant band can pull a mark far out, and the centre too.", "The shares of the highest filled and the lowest empty state are means over any states that are degenerate with them. Those within 0.3 eV can differ, since a flatter band nearby can outweigh that state.", "The rest of the states lies in shells that aren't named, such as most elements' outer s, or in no orbital, as between the atoms.", "The remaining notes are on the crystal's structure and ground state.", "In a crystal of molecules, the gap in r²SCAN+rVV10 was typically 35 to 45% narrower than by G₀W₀ in our tests."], "values": {"filled_shells": {"C 2p": {"electrons_per_atom": 2.8, "centre_eV": -4.24, "lower_mark_eV": -8.7, "upper_mark_eV": -0.5}, "H 1s": {"electrons_per_atom": 0.6, "centre_eV": -5.45, "lower_mark_eV": -8.6, "upper_mark_eV": -2.7}, "O 2p": {"electrons_per_atom": 4.8, "centre_eV": -3.33, "lower_mark_eV": -7.1, "upper_mark_eV": -0.3}, "N 2p": {"electrons_per_atom": 4.0, "centre_eV": -6.94, "lower_mark_eV": -8.9, "upper_mark_eV": -2.9}, "Cl 3p": {"electrons_per_atom": 5.7, "centre_eV": -0.57, "lower_mark_eV": -1.3, "upper_mark_eV": -0.3}}, "shares_within_0.3_eV_of_the_valence_band_top_percent": {"C 2p": 49, "O 2p": 34, "Cl 3p": 11, "N 2p": 2, "H 1s": 1, "the rest": 2}, "shares_within_0.3_eV_of_the_conduction_band_bottom_percent": {"C 2p": 75, "O 2p": 18, "H 1s": 4, "the rest": 3}, "shares_of_the_highest_filled_state_percent": {"C 2p": 85, "O 2p": 8, "Cl 3p": 4, "N 2p": 2, "H 1s": 1, "the rest": 1}, "shares_of_the_lowest_empty_state_percent": {"C 2p": 75, "O 2p": 18, "H 1s": 4, "the rest": 3}}, "structure": {"cell": {"a": 7.502, "b": 17.66, "c": 6.873, "beta": 92.97}, "sites": [["C", "4a", 0, 0.0106, 0], ["C", "4a", 0.0171, 0.0674, 0.5111], ["C", "4a", 0.1475, 0.0551, 0.0512], ["C", "4a", 0.1765, 0.102, 0.5727], ["C", "4a", 0.3091, 0.0218, 0.1151], ["C", "4a", 0.3223, 0.0571, 0.6253], ["C", "4a", 0.4527, 0.1528, 0.159], ["C", "4a", 0.4658, 0.0685, 0.1771], ["H", "4a", 0.0799, 0.3207, 0.7012], ["H", "4a", 0.1341, 0.1161, 0.0441], ["H", "4a", 0.1547, 0.3065, 0.2798], ["H", "4a", 0.187, 0.1632, 0.5814], ["H", "4a", 0.2624, 0.415, 0.8865], ["H", "4a", 0.3265, 0.3181, 0.413], ["H", "4a", 0.3156, 0.3642, 0.097], ["H", "4a", 0.3493, 0.1743, 0.2511], ["H", "4a", 0.3738, 0.4638, 0.4521], ["H", "4a", 0.3975, 0.3397, 0.8762], ["H", "4a", 0.4476, 0.0827, 0.6763], ["H", "4a", 0.4133, 0.1691, 0.0093], ["O", "4a", 0.1022, 0.4625, 0.7452], ["O", "4a", 0.2514, 0.3427, 0.3107], ["N", "4a", 0.3633, 0.3853, 0.9642], ["Cl", "4a", 0.453, 0.2626, 0.6617]], "relaxed_in": "r²SCAN+rVV10", "starting_structure": "a measured one from the Crystallography Open Database"}, "ground_state": {"method": "r²SCAN+rVV10", "program": "our DFT code", "energy_above_hull_meV_per_atom": 142, "magnetic_order": "none"}, "notes_on_the_results": {"notes": ["The remaining notes are on the crystal's structure and ground state.", "Its volume ends 7% smaller than in the measured structure from which it began. The calculation leaves out thermal and zero-point expansion."]}, "run_times": {"this_property": ["Our DFT code, r²SCAN+rVV10 single point with density of states (48 atoms, 4×4×4 k-mesh, 8×8×8 k-mesh for the density of states): 2.6 min on 16 vCPUs (Intel Xeon)."]}}